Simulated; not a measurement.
{"formula": "Tl3Sc2VS6", "space_group": "C2/m", "property": "band gap", "method": {"name": "HSE06, without phonons or spin–orbit coupling, but for the values that name the coupling", "program": "dft", "known_error": "In our tests on 44 magnetic insulators of 3d metals, HSE06 missed the measured gap, mostly an edge of absorption, by 0.7 eV on average, and was usually too wide."}, "notes": ["The least direct gap is taken within one spin.", "HSE06 can open a false gap in a magnetic chalcogenide, pnictide or intermetallic compound of V, Cr, Fe, Co or Ni that is really a metal, or make a real gap far too wide: in one of our tests three times the measured one.", "That is with the moments along c, and is only an estimate, since a magnet's band edges may be other states in the two methods.", "Coordinates of k are in the reciprocal axes of the conventional cell.", "The remaining notes are on the crystal's structure and ground state.", "r²SCAN can choose the wrong magnetic order, or give one to a crystal that really has none."], "caution": "The crystal's structure or ground state is in some doubt; see the notes after the results.", "structure": {"cell": {"a": 6.509, "b": 11.149, "c": 7.764, "beta": 106.48}, "sites": [["Tl", "2a", 0, 0, 0], ["Tl", "4g", 0, 0.3296, 0], ["Sc", "4h", 0, 0.1654, 0.5], ["V", "2d", 0, 0.5, 0.5], ["S", "4i", 0.2385, 0, 0.6911], ["S", "8j", 0.2219, 0.3403, 0.6833]], "relaxed_in": "r²SCAN", "starting_structure": "a calculated one from the Alexandria database"}, "values": {"band_gap_eV": 1.03, "gap_type": "indirect", "valence_top_at": "zone-boundary point k = (0, 0, 0.5)", "conduction_bottom_at": "zone-boundary point k = (0, 1, 0.5)", "least_direct_gap_eV": 1.23, "least_direct_gap_at": "zone-boundary point k = (0, 0, 0.5)", "band_gap_with_spin_orbit_eV": 1.0}, "ground_state": {"method": "r²SCAN", "program": "dft", "energy_above_hull_meV_per_atom": 33, "band_gap_eV": 0.22, "band_gap_with_spin_orbit_eV": 0.19, "magnetic_order": "ferromagnetic"}, "notes_on_the_results": {"notes": ["Both edges belong to the majority spin.", "The gap with spin–orbit coupling is HSE06's, less the 0.03 eV that the coupling takes from the gap in r²SCAN on this structure.", "The coupling changes the ground state's gap by at most a third, and on average narrows its direct gaps by under a third of the least one, so the bands are taken not to be inverted by it.", "The remaining notes are on the crystal's structure and ground state.", "Calculated moments can open a gap as narrow as this crystal's in one that is really a metal, as r²SCAN's do in TaSe₂, though a real gap may also be wider."]}, "run_times": {"this_property": ["HSE06 single point with band energies (12 atoms, 30 k-points, bands at 8 k-points, spin-polarised): 1.7 min on 16 vCPUs (Intel Xeon)."]}}